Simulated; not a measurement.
{"formula": "Sc3HfAl8", "space_group": "R3m", "property": "surface energy and work function", "of": {"face": "(0 0 0 1)", "terminations": ["3 Al, with Hf at 1.61 Å beneath it as cut", "Sc, with Al at 0.56 Å, Sc at 1.10 Å, 3 Al at 2.75 Å and Sc at 4.36 Å beneath it as cut"]}, "method": {"name": "r²SCAN on a slab", "program": "dft", "known_error": "In our r²SCAN tests, work functions were 0.2 eV too low on average and up to 0.7 (37 faces of 16 crystals), and five elements' mean surface energies within 21% of measurement; compounds' are untested."}, "notes": ["The surface stress is rough: in our test on one face of a metal, it went from 0.8 to 1.9 N/m with the mesh and the thickness.", "The cut breaks 36.8 Sc–Al (3.12 to 3.14 Å), 12.3 Al–Al (2.68 Å) and 4.1 Sc–Hf (3.24 Å) bonds per nm², for the two new faces together.", "The slab's two sides differ, so its energy and stress are their means, and any pair of numbers is in the order of the terminations.", "The slab is bare and stoichiometric. A learned potential (PET-OMat) chose its cut and starting positions, from which r²SCAN relaxed it, with its middle held. A reconstruction may have been missed, and no other thickness was tried.", "The values leave out spin–orbit coupling."], "values": {"mean_surface_energy_J_per_m2": 1.44, "work_function_eV": [4.23, 3.58], "mean_tensile_surface_stress_averaged_over_directions_N_per_m": 1.5, "outer_atoms_move_out_from_slab_middle_A": [{"Al": -0.05}, {"Sc": -0.18}]}, "structure": {"cell": {"a": 5.316, "c": 26.062}, "sites": [["Sc", "3a", 0, 0, 0], ["Sc", "3a", 0, 0, 0.125], ["Sc", "3a", 0, 0, 0.5007], ["Hf", "3a", 0, 0, 0.6252], ["Al", "3a", 0, 0, 0.3127], ["Al", "3a", 0, 0, 0.8127], ["Al", "9b", 0.1671, 0.8329, 0.3953], ["Al", "9b", 0.1665, 0.8335, 0.8969]], "relaxed_in": "r²SCAN", "starting_structure": "a calculated one from the Alexandria database", "slab": {"atoms": 24, "thickness_A": 17.4, "surface_cell": {"a": 5.32, "b": 5.32, "gamma": 120.0}}}, "ground_state": {"method": "r²SCAN", "program": "dft", "energy_above_hull_meV_per_atom": 2, "magnetic_order": "none"}, "notes_on_the_results": {"notes": ["Another cut of this face gives 1.45 J/m², as the mean of its two sides."]}, "run_times": {"this_property": ["The learned potential PET-OMat, first guess at the structure, which DFT may not use (12 atoms): 10 s on 4 vCPUs (AMD EPYC).", "The learned potential PET-OMat, screening and relaxations of candidate slabs, 3 runs (at most 112 atoms): from 77 s (1 face) to 4.6 min (12 faces) on 16 vCPUs (AMD EPYC), summing to 7.8 min.", "r²SCAN relaxation in a fixed cell, 5 runs (cell with vacuum): from 17 s (24 atoms, 49 k-points, 4 steps) to 3.2 min (72 atoms, 16 k-points, 6 steps) on 16 vCPUs (Intel Xeon), summing to 6.0 min.", "r²SCAN single point, 9 runs: from 19 s (24 atoms, 121 k-points, cell with vacuum) to 5.4 min (72 atoms, 36 k-points, cell with vacuum) on 16 vCPUs (Intel Xeon), summing to 15 min.", "Together these used 7.7 vCPU-hours.", "These runs were for 5 cuts of its faces together."]}}